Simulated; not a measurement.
{"formula": "Zr6Cu5Ga", "space_group": "Immm", "property": "relaxed structure and formation energy", "method": {"name": "r²SCAN", "program": "dft", "known_error": "On alloys and other crystals with few anions or none in our tests, it missed measured formation enthalpies by 0.05 eV per atom and volumes by 1.5% on average. Its competing phases and elements may have used any of our builds. Put on one zero, their energies agreed within 0.13 meV per atom in nine of ten, but about one magnetic run in fifty ended in another state."}, "notes": ["The hull is built from a list of measured and predicted phases of these elements, in the same method. Most of those were relaxed by a learned potential and then loosely by DFT, which in a few left the potential's cell as it was.", "In our tests the cohesive energies of 22 transition metals missed by 0.4 eV per atom on average, and a compound carries its elements' errors in proportion.", "The states at the Fermi level are averaged over about 0.1 eV.", "A label such as Zr1 counts that element's sites, in the structure's order.", "The formation energy is relative to ω-Zr (lower in r²SCAN than its usual form), fcc Cu and α-Ga.", "Our list of phases has no other structure of this formula, so none was compared."], "caution": "Some of these results are doubtful; see the notes after them.", "values": {"formation_energy_eV_per_atom": -0.19, "energy_above_hull_meV_per_atom": 75, "cohesive_energy_eV_per_atom": 4.89, "band_gap_eV": 0.0, "states_at_fermi_level_per_eV_per_atom": 0.73, "unenhanced_sommerfeld_coefficient_mJ_per_K2_per_mol_of_atoms": 1.72, "density_g_per_cm3": 7.34, "volume_Å3_per_atom": 17.62, "magnetic_order": "ferromagnetic", "kind_of_order_is_decided_in_this_method": true, "net_moment_μB_per_formula_unit": 3.64, "dimensions_of_bonding": 3, "is_polar": false, "nearest_neighbours_Å": {"Zr–Cu": 2.79, "Zr–Ga": 2.86}, "neighbours": {"Zr1": "6 Cu (2 at 2.79, 2 at 2.82 and 2 at 2.83 Å), 2 Ga at 2.86 Å and 6 Zr (1 at 3.22, 4 at 3.30 and 1 at 3.36 Å)", "Zr2": "7 Cu (3 at 2.83, 3 at 2.85 and 1 at 2.86 Å), 1 Ga at 2.88 Å and 6 Zr at 3.22 to 3.33 Å", "Cu1": "8 Zr (4 at 2.82 and 4 at 2.86 Å), 4 Cu at 3.25 Å and 2 Ga at 3.29 Å", "Cu2": "8 Zr (2 at 2.79, 4 at 2.83 and 2 at 2.85 Å) and 6 Cu (2 at 3.25, 2 at 3.29 and 2 at 3.33 Å)", "Cu3": "8 Zr (4 at 2.83 and 4 at 2.85 Å), 2 Ga at 3.25 Å and 4 Cu (2 at 3.29 and 2 at 3.33 Å)", "Ga": "8 Zr (4 at 2.86 and 4 at 2.88 Å) and 6 Cu (4 at 3.25 and 2 at 3.29 Å)"}, "lowest_mixture_of_other_formulas": [{"formula": "Zr7Cu10", "space_group": "Cmce", "share_of_atoms": 0.654, "formation_energy_eV_per_atom": -0.183, "structure_is_from": "the Materials Project"}, {"formula": "Zr2Ga", "space_group": "I4/mcm", "share_of_atoms": 0.25, "formation_energy_eV_per_atom": -0.53, "structure_is_from": "the Materials Project"}, {"formula": "Zr2Cu", "space_group": "I4/mmm", "share_of_atoms": 0.096, "formation_energy_eV_per_atom": -0.128, "structure_is_from": "the Materials Project"}], "energy_above_that_mixture_meV_per_atom": 75}, "structure": {"cell": {"a": 4.628, "b": 6.576, "c": 13.893}, "sites": [["Zr", "4g", 0, 0.2445, 0], ["Zr", "8l", 0, 0.2528, 0.3304], ["Cu", "2b", 0, 0.5, 0.5], ["Cu", "4i", 0, 0, 0.1642], ["Cu", "4j", 0.5, 0, 0.3362], ["Ga", "2c", 0.5, 0.5, 0]], "relaxed_in": "r²SCAN", "before_relaxation": {"source": "a calculated one from the Alexandria database", "space_group": "Immm", "cell": {"a": 4.647, "b": 6.586, "c": 13.979}, "sites": [["Zr", "4g", 0, 0.2467, 0], ["Zr", "8l", 0, 0.2513, 0.3322], ["Cu", "2b", 0, 0.5, 0.5], ["Cu", "4i", 0, 0, 0.1659], ["Cu", "4j", 0.5, 0, 0.3335], ["Ga", "2c", 0.5, 0.5, 0]]}}, "notes_on_the_results": {"notes": ["DFT reaches this structure both by itself and after a learned potential has taken the relaxation's first steps. No distortion of lower symmetry was looked for, except any that an order of spins or orbitals brings, so the crystal may be unstable against one.", "DFT often gives a metal weak moments that the real one lacks, so this one's may not be real."]}, "run_times": {"relaxation_and_ground_state": ["The learned potential PET-MAD, first guess at the structure, which DFT may not use (12 atoms): 16 s on 4 vCPUs (AMD EPYC).", "r²SCAN single point, 7 runs (12 atoms): from 8 s (144 k-points, light settings) to 30 s (144 k-points, spin-polarised, light settings) on 4 vCPUs (AMD EPYC), summing to 1.7 min.", "r²SCAN single point, 14 runs (spin-polarised): from 13 s (24 atoms, 72 k-points, light settings) to 91 s (24 atoms, 216 k-points) on 16 vCPUs, summing to 11 min.", "r²SCAN relaxation, 7 runs (spin-polarised): from 14 s (12 atoms, 64 k-points, 4 steps) to 88 s (24 atoms, 96 k-points, 4 steps) on 16 vCPUs, summing to 5.7 min.", "r²SCAN single point, 2 runs (12 atoms, 144 k-points, spin-polarised, light settings): 1.7 to 1.8 min each on 4 vCPUs (AMD EPYC).", "r²SCAN single point, 3 runs (24 atoms, spin-polarised, light settings): from 79 s (96 k-points) to 2.3 min (72 k-points) on 16 vCPUs (AMD EPYC), summing to 5.2 min.", "r²SCAN single point with band energies (12 atoms, 432 k-points, bands at 175 k-points, spin-polarised): 29 s on 16 vCPUs (AMD EPYC).", "Together these used 6.2 vCPU-hours."]}}